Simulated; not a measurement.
{"formula": "CaCdMnF6", "space_group": "P4_2nm", "property": "relaxed structure and formation energy", "method": {"name": "r²SCAN+U (U = 1.7 eV on Mn)", "program": "dft", "known_error": "On oxides and halides with a U in our tests, it missed measured formation enthalpies by 0.03 eV per atom and volumes by 1% on average. Its competing phases and elements may have used any of our builds. Put on one zero, their energies agreed within 0.13 meV per atom in nine of ten, but about one magnetic run in fifty ended in another state."}, "notes": ["A learned potential took the relaxation's first steps, and DFT finished it. No distortion of lower symmetry was looked for, except any that an order of spins or orbitals brings, so the crystal may be unstable against one.", "The hull is built from a list of measured and predicted phases of these elements, in the same method. Most of those were relaxed by a learned potential and then loosely by DFT, which in a few left the potential's cell as it was.", "The energies of the metals with a U, and of O₂, F₂ and Cl₂, each have a shift that is fitted to measured formation enthalpies.", "In our tests on fluorides of Cr and Co, the method favoured the metal's higher valence by about 0.2 eV per metal atom, which bears on the energy above the hull.", "A label such as F1 counts that element's sites, in the structure's order.", "The formation energy is relative to fcc Ca, hcp Cd, Mn's fitted energy and F₂'s fitted energy.", "Our list of phases has no other structure of this formula, so none was compared.", "In our tests on five chlorides and bromides, the gap in r²SCAN with a U was up to 1.5 eV too narrow. We have tested no fluoride, whose gap may be several eV too narrow.", "r²SCAN+U can choose the wrong magnetic order, or give one to a crystal that really has none."], "caution": "Some of these results are doubtful; see the notes after them.", "structure": {"cell": {"a": 5.056, "c": 10.37}, "sites": [["Ca", "2a", 0, 0, 0], ["Cd", "2a", 0, 0, 0.3321], ["Mn", "2a", 0, 0, 0.6662], ["F", "4c", 0.188, 0.188, 0.506], ["F", "4c", 0.1906, 0.1906, 0.8254], ["F", "4c", 0.204, 0.204, 0.167]], "relaxed_in": "r²SCAN+U (U = 1.7 eV on Mn)", "before_relaxation": {"source": "a calculated one from the Alexandria database", "space_group": "P4_2nm", "cell": {"a": 5.134, "c": 10.498}, "sites": [["Ca", "2a", 0, 0, 0], ["Cd", "2a", 0, 0, 0.3322], ["Mn", "2a", 0, 0, 0.6662], ["F", "4c", 0.1887, 0.1887, 0.5064], ["F", "4c", 0.1898, 0.1898, 0.8258], ["F", "4c", 0.2044, 0.2044, 0.1662]]}}, "values": {"formation_energy_eV_per_atom": -3.193, "energy_above_hull_meV_per_atom": 47, "band_gap_eV": 2.88, "gap_is_direct": false, "least_direct_gap_eV": 3.03, "density_g_per_cm3": 4.03, "volume_Å3_per_atom": 14.73, "magnetic_order": "ferromagnetic", "kind_of_order_is_decided_in_this_method": false, "net_moment_μB_per_formula_unit": 5.0, "dimensions_of_bonding": 3, "is_polar": true, "nearest_neighbours_Å": {"Mn–F": 2.12, "Cd–F": 2.21, "Ca–F": 2.23}, "neighbours": {"Ca": "6 F (2 at 2.23, 2 at 2.26 and 2 at 2.27 Å) [CaF₆ octahedron, angles 74 to 103°]", "Cd": "6 F (2 at 2.21 and 4 at 2.25 Å) [CdF₆ octahedron, angles 73 to 103°]", "Mn": "6 F (2 at 2.12 and 4 at 2.14 Å) [MnF₆ octahedron, angles 78 to 101°]", "F1": "1 Mn at 2.14 Å, 1 Ca at 2.23 Å and 1 Cd at 2.25 Å", "F2": "1 Mn at 2.14 Å, 1 Cd at 2.21 Å and 1 Ca at 2.27 Å", "F3": "1 Mn at 2.12 Å, 1 Cd at 2.25 Å and 1 Ca at 2.26 Å"}, "shortest_distances_of_other_pairs_Å": {"Ca–Cd": 3.44, "Ca–Mn": 3.46, "Cd–Mn": 3.46}, "lowest_mixture_of_other_formulas": [{"formula": "CaF2", "space_group": "Fm-3m", "share_of_atoms": 0.333, "formation_energy_eV_per_atom": -4.259, "structure_is_from": "the Materials Project"}, {"formula": "CdF2", "space_group": "Fm-3m", "share_of_atoms": 0.333, "formation_energy_eV_per_atom": -2.509, "structure_is_from": "the Materials Project"}, {"formula": "MnF2", "space_group": "P4_2/mnm", "share_of_atoms": 0.333, "formation_energy_eV_per_atom": -2.953, "structure_is_from": "the Materials Project"}], "energy_above_that_mixture_meV_per_atom": 47}, "notes_on_the_results": {"notes": ["Another state ties with parallel spins, which are shown by convention.", "The lowest orders that were compared lie within 1 meV per magnetic atom of each other, so in this method the crystal would order only below about 10 K, if at all, unless other pairs of spins couple more strongly.", "Through its 6 F, Ca shares edges with 1 Cd and 1 Mn, and corners with 4 Cd and 4 Mn. Through its 6 F, Cd shares edges with 1 Ca and 1 Mn, and corners with 4 Ca and 4 Mn. Through its 6 F, Mn shares edges with 1 Ca and 1 Cd, and corners with 4 Ca and 4 Cd.", "The magnetic order is undecided, since the lowest states are too close to rank with confidence.", "The gap depends on the order: in r²SCAN+U and on the same k-points, another state, with opposed spins and no net moment, has a gap that is 0.20 eV wider.", "Occupations of the d shells' natural orbitals, out of 1 for each spin, with U = 1.7 eV on Mn: Mn, majority 1.00 × 3, 0.99 × 2 and minority 0.07 × 2, 0.02 × 3.", "The band gap is indirect, from a point near k = (0.46, 0, 0.06) to Γ. Both edges of the gap belong to the majority spin. The least direct gap within one spin lies at Γ. Here k is in the reciprocal axes of the conventional cell."]}, "run_times": {"relaxation_and_ground_state": ["The learned potential PET-OMat, first guess at the structure, which DFT may not use (18 atoms): 10 s on 4 vCPUs (AMD EPYC).", "r²SCAN+U single point, 10 runs (spin-polarised): from 20 s (18 atoms, 32 k-points, light settings) to 58 s (18 atoms, 144 k-points) on 4 vCPUs (Intel Xeon), summing to 5.9 min.", "r²SCAN+U single point, 2 runs (36 atoms, spin-polarised): 11 s (16 k-points, light settings) and 62 s (72 k-points) on 16 vCPUs (Intel Xeon).", "r²SCAN+U relaxation (18 atoms, 75 k-points, spin-polarised, 5 steps): 19 s on 16 vCPUs (Intel Xeon).", "r²SCAN+U single point with band energies, 3 runs (18 atoms, 144 k-points, spin-polarised): from 22 s (bands at 8 k-points) to 41 s (bands at 43 k-points) on 16 vCPUs (Intel Xeon), summing to 99 s.", "Together these used 75 vCPU-minutes."]}}